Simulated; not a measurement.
{"fragment": "CF3CHO", "formula": "C2HOF3", "face": "Rh(111)", "about": "Part of a network of reactions for the thermal atomic layer deposition of Rh on itself. The slab was cut from the crystal at rev-vdW-DF2's lattice (a = 3.811 Å), and is 6.6 Å thick, with its lowest 50% of atoms held. In rev-vdW-DF2's tests of this slab with Cl, CO and an adatom, a finer k-mesh than the energies' moved an energy of adsorption by up to 0.01 eV (0.6%), a wider cell (where the site was the same) by 0.04 eV (2.1%), and more held layers by 0.06 eV (3.0%), where the percentages are of those energies' mean size. The clean slab has no moment in rev-vdW-DF2, but r²SCAN+rVV10 has a magnetic state that is 3 meV an atom lower, which isn't used.", "method": "Plane-wave PAW DFT. rev-vdW-DF2 made the structures and vibrations, from starts that learned potentials proposed, and r²SCAN+rVV10, optB88-vdW and RPBE are single points on those structures. optB88-vdW is close kin to rev-vdW-DF2, so their agreement shows little, and RPBE has no dispersion, so it binds large fragments too weakly. A star marks what is adsorbed. Each fragment is alone in its cell on a clean face, where a film that grows is crowded and rough. Energies are electronic, with no zero-point energy unless they say so. The slab is Rh64, with its lowest 32 atoms held, in a cell of 1.01 nm² by 25 Å, with a dipole correction. Its k-mesh is 2×2 shifted for structures and 3×3 shifted for energies, which are extrapolated from a Gaussian smearing of 0.2 eV. Each energy had a search for lower electronic states. rev-vdW-DF2's also tested for a magnet, and the other methods have spin only where it found one. Free molecules and solids were relaxed in rev-vdW-DF2 too, in cells and meshes of their own, and each method has one cutoff for them and the slab. Atoms count as bonded within 1.22 times the sum of their covalent radii plus 0.1 Å, and hollows of different stacking aren't told apart. Wavenumbers are with the slab held still, so by the reduced mass the stretch of a bond to one of its atoms is too low, by up to about half where that atom is much the lighter.", "search": "The learned potential PET-MAD relaxed 112 starts, which were made by docking it at random sites. It then tried 96 changes to the lowest. Another learned potential relaxed 144 more starts. DFT relaxed 4 of the proposed structures.", "known_errors": ["Against 9 binding energies of H, O and small molecules on Ru, Rh and Ir, derived from measurements, the mean absolute error was 0.33 eV (29% of the mean size) in rev-vdW-DF2, 0.49 (43%) in r²SCAN+rVV10, 0.33 (29%) in optB88-vdW and 0.29 (25%) in RPBE. In rev-vdW-DF2, all of them were too strong. RPBE's error is mostly that of NH₃ and two alkanes, which it binds too weakly or not at all. In rev-vdW-DF2, 7 differences between them of over 0.2 eV (0.61 on average) were 25% off, and 100% had the right sign. So rev-vdW-DF2 missed our pass mark (0.2 eV and 25%, with differences under 50% off and 85% right in sign). Trends between faces are barely tested. No measured case had a halogen, a precursor or a large ligand, or was on Mo or a compound.", "A random 75 early fragments were searched again, about three times as hard and from another seed. In rev-vdW-DF2 that found a state over 0.1 eV lower (3% of a mean formation energy) in 6 of them, by at most 0.8 eV. The larger ones among them had had about 50 to 65 starts on PET-MAD, where later ones have 112."], "adsorption_energy_eV": {"reaction": "CF3CHO(g) → CF3CHO*", "rev-vdW-DF2": -1.24, "r²SCAN+rVV10": -1.63, "optB88-vdW": -1.29, "RPBE": -0.15, "range": "1.48 eV, 137% of their mean size (0.39 eV without RPBE)", "signs": "agree"}, "formation_energy_eV": {"reaction": "H2O(g) + 2 CH4(g) + 3 HF(g) → CF3CHO* + 6 H2(g)", "rev-vdW-DF2": 3.55, "r²SCAN+rVV10": 3.55, "optB88-vdW": 3.39, "RPBE": 5.16, "range": "1.77 eV, 45% of their mean size (0.16 eV without RPBE)", "signs": "agree"}, "desorption": {"about": "Whole, by detailed balance with an ideal gas, assuming that every collision sticks with no barrier, on 15 sites a nm². It may react sooner. The adsorbate's atoms vibrate harmonically on a rigid slab, with imaginary modes and those under 50 cm⁻¹ raised to that, which understates the entropy of what is loosely bound.", "°C": [200, 300, 400], "rev-vdW-DF2_zero_point_change_on_adsorbing_eV": 0.03, "free_energy_of_adsorption_at_10_Pa_eV": {"rev-vdW-DF2": [0.16, 0.44, 0.72], "r²SCAN+rVV10": [-0.23, 0.06, 0.34], "optB88-vdW": [0.11, 0.4, 0.68]}, "log10_rate_constant_per_s": {"rev-vdW-DF2": [5.6, 7.7, 9.2], "r²SCAN+rVV10": [1.5, 4.4, 6.4], "optB88-vdW": [5.1, 7.4, 8.9], "range": [4.1, 3.3, 2.8]}, "unbound_at_this_structure_or_too_weakly_bound_for_a_rate_in": ["RPBE"]}, "in_rev-vdW-DF2": {"bonded": "O to 2 Rh; C to 1 Rh", "bonds_to_the_slab_Å": {"O1–Rh(s)": [2.15, 2.16], "C2–Rh(s)": [2.07]}, "own_bonds_Å": {"O1–C2": 1.39, "C2–H3": 1.11, "C2–C4": 1.52, "C4–F5": 1.35, "C4–F6": 1.36, "C4–F7": 1.37}, "bader_charge_e": -0.59, "bader_charges_e": {"O1": -0.91, "C2": 0.44, "H3": 0.06, "C4": 1.71, "F5": -0.64, "F6": -0.61, "F7": -0.64}, "work_function_eV": {"clean": 5.43, "with_it": 5.66}, "d_band_centre_of_the_bonded_atoms_when_clean_eV": -1.77, "largest_move_of_a_slab_atom_Å": 0.09, "wavenumbers_cm-1": "51 51 60 130 164 234 272 375 441 480 537 604 663 805 912 1021 1086 1091 1168 1297 2905", "poses_and_their_eV_above_it_on_the_structures_mesh": [["O to 2 Rh; C to 1 Rh", 0.0], ["O to 2 Rh; C to 1 Rh", 0.04], ["O to 2 Rh; C to 1 Rh", 0.05]], "structure_Å": "O1 0.00 0.00 1.73; C2 -0.08 -1.36 2.00; H3 -1.07 -1.63 2.41; C4 0.95 -1.82 3.02; F5 0.84 -3.15 3.24; F6 0.77 -1.19 4.21; F7 2.25 -1.58 2.66; Rh(s) -1.33 0.27 0.05; Rh(s) 1.34 0.26 0.07; Rh(s) 0.02 -2.14 0.08"}, "run_times": ["a search for a fragment's poses with the learned potential PET-MAD (71 atoms): 492 s on 16 vCPUs (AMD EPYC).", "relaxations with a learned potential, and not DFT (71 atoms): 31 s on one shared H100.", "rev-vdW-DF2 relaxation of a slab, 5 runs (64 to 71 atoms): 27 to 279 s each on 16 vCPUs (AMD EPYC, Intel Xeon).", "rev-vdW-DF2 single point on a slab, with a search for lower electronic states, 3 runs (64 to 71 atoms): 18 to 363 s each on 16 vCPUs (AMD EPYC).", "r²SCAN+rVV10 single point on a slab, with a search for lower electronic states, 2 runs (64 to 71 atoms): 101 to 220 s each on 16 vCPUs (AMD EPYC).", "optB88-vdW single point on a slab, with a search for lower electronic states, 2 runs (64 to 71 atoms): 40 to 89 s each on 16 vCPUs (AMD EPYC, Intel Xeon).", "RPBE single point on a slab, with a search for lower electronic states, 2 runs (64 to 71 atoms): 29 to 45 s each on 16 vCPUs (AMD EPYC).", "rev-vdW-DF2 force constants of an adsorbate by finite differences in the DFT code, 2 runs (71 atoms): 380 to 788 s each on 16 vCPUs (AMD EPYC, Intel Xeon)."]}